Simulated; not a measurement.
{"formula": "Zr6PtGa", "space_group": "Pm-3", "property": "electric field gradients and quadrupole couplings", "method": {"name": "r²SCAN", "program": "dft", "known_error": "In our tests on 74 crystals, none a known magnet or with a U, 83 quadrupole couplings lay typically 10% from the measured ones, but small ones can be far off, and in four salts with nearly degenerate d orbitals Fe's Mössbauer splittings were mostly 1.6 to 3 times too large."}, "notes": ["The gradients are for atoms at rest. Vzz is the tensor's principal value of largest size. A coupling is the size of eQVzz/h, for the isotope's tabulated quadrupole moment Q (Stone, IAEA, INDC(NDS)-0833, 2021).", "Spin–orbit coupling is left out, which can move the gradients at and beside Pt. In our tests it moved some heavy elements' by next to nothing, and Bi's in Bi₂Se₃ by over half.", "The gradients are those of the magnetic state, whose order, uneven filling of the orbitals or slight distortion can give a site a gradient or an asymmetry that the structure's symmetry forbids. Where it makes a site's atoms differ, the largest is given. An NQR line leaves out the hyperfine field of that order, which would split it."], "caution": "The crystal's structure or ground state is in some doubt; see the notes after the results.", "structure": {"cell": {"a": 5.463}, "sites": [["Zr", "6f", 0.246, 0, 0.5], ["Pt", "1a", 0, 0, 0], ["Ga", "1b", 0.5, 0.5, 0.5]], "relaxed_in": "r²SCAN", "starting_structure": "a calculated one from the Alexandria database"}, "values": {"sites": {"Zr": {"Vzz_1e21_V_per_m2": 13.1, "asymmetry": 0.55, "Vzz_axis": "along ⟨100⟩ (towards a neighbouring Zr)", "isotope": "91Zr", "quadrupole_coupling_size_MHz": 55.8, "highest_NQR_line_MHz": 15.9}, "Pt": {"Vzz_1e21_V_per_m2": 0.0}, "Ga": {"Vzz_1e21_V_per_m2": 0.0}}}, "ground_state": {"method": "r²SCAN", "program": "dft", "energy_above_hull_meV_per_atom": 42, "magnetic_order": "ferromagnetic", "kind_of_order_is_decided_in_this_method": false}, "notes_on_the_results": {"notes": ["The remaining notes are on the crystal's structure and ground state.", "The magnetic order is undecided, since the lowest states are too close to rank with confidence. DFT often gives a metal weak moments that the real one lacks, so this one's may not be real."]}, "run_times": {"this_property": ["r²SCAN single point with electric field gradients, 2 runs (8 atoms, spin-polarised): 25 s (1,372 k-points) and 52 s (2,662 k-points) on 16 vCPUs (AMD EPYC)."]}}